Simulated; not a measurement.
{"formula": "ZnAs2O4", "space_group": "P2_1/c", "property": "point defect", "of": {"defect": "Ni on Zn's site"}, "method": {"name": "r²SCAN+rVV10 supercell at one k-point, searched from several starting structures in PBEsol, corrected for its size, and set against HSE06's band edges", "program": "VASP 6.6.1, with our DFT code for the band edges and the permittivity, and pydefect 0.10.1 for the correction", "known_error": "Twenty-nine levels of Ti to Cu, nearly all in tetrahedral semiconductors, were 0.2 eV from measured ones on average, but both in gaps of over 3.5 eV were 0.8 too high; formation energies were 0.5 eV off for Schottky and Frenkel pairs, nearly all in halides, and a like calculation of neutral oxygen vacancies was 0.8 eV off."}, "notes": ["Charges from +2 to −2 were calculated, in a supercell of 112 atoms whose images lie 10.0 Å apart. There, at one mean-value k-point, away from Γ, VASP relaxed 24 defect structures with PBEsol, and then, with r²SCAN+rVV10, the best at each charge that the defect held. A relaxation stops, often at its first step in the second functional, once it is predicted to gain under 4 meV more in the first or 8 meV in the second, and that gain is counted. One that runs out of steps may have up to 50 meV left. The size correction (after Kumagai and Oba) uses a static permittivity of 6.7 to 9.8 by axis.", "An electron that might trap itself beside it wasn't sought. Only the nearest neighbours are listed, so longer bonds may be left out.", "The remaining notes are on the crystal's structure and ground state.", "The gap in r²SCAN+rVV10 is typically 20 to 30% too narrow, by our tests."], "caution": "Some of these results are doubtful; see the notes after them.", "values": {"stable_charges": null, "transition_levels": null, "formation_energy_with_fermi_level_at_valence_band_top_eV": null, "formation_energy_with_fermi_level_in_mid_gap_eV": null}, "structure": {"cell": {"a": 4.531, "b": 4.989, "c": 17.469, "beta": 91.07}, "sites": [["Zn", "4e", 0.2452, 0.0122, 0.2487], ["As", "4e", 0.0094, 0.7267, 0.0906], ["As", "4e", 0.4926, 0.7175, 0.9068], ["O", "4e", 0.0093, 0.2346, 0.8091], ["O", "4e", 0.1097, 0.6204, 0.9117], ["O", "4e", 0.3915, 0.6295, 0.0836], ["O", "4e", 0.496, 0.2372, 0.6936]], "relaxed_in": "r²SCAN+rVV10", "starting_structure": "a measured one from the Crystallography Open Database"}, "ground_state": {"method": "r²SCAN+rVV10", "program": "our DFT code", "energy_above_hull_meV_per_atom": 0, "magnetic_order": "none"}, "notes_on_the_results": {"notes": ["The band edges are HSE06's, by our DFT code, 4.8 eV apart. Aligned by the mean electrostatic potential, HSE06's valence-band top lies 0.53 eV below r²SCAN+rVV10's, and its conduction-band bottom 0.38 eV above r²SCAN+rVV10's, whose gap is 3.93 eV with the supercell's settings. Unless it is said below, a deep level stays put while those edges move, so its depth changes by that edge's shift.", "The defect's levels aren't settled, since at a charge of −2 a run didn't finish or didn't settle.", "The study goes on without counting those runs of the defect, so none of the numbers below is settled. As the Fermi level rises through the gap, the defect's charge goes from +1 to 0, then −1, then −2. (+1/0) lies 0.81 eV above the valence-band top and 4.04 eV below the conduction-band bottom. (0/−1) lies 3.80 eV above the valence-band top and 1.04 eV below the conduction-band bottom. (−1/−2) lies 4.52 eV above the valence-band top and 0.33 eV below the conduction-band bottom.", "At a charge of 0, with two unpaired electrons and 88% of the atoms' spin on one Ni, it has 4 O at 1.94 to 1.97 Å, where Zn had 4 O at 1.96 Å. At a charge of −1, with one unpaired electron and 89% of the atoms' spin on one Ni, it has 3 O at 1.90 to 2.02 Å, where Zn had 4 O at 1.96 Å (of which 1 O is now 2.35 Å away), and lies 0.4 Å off the site. At a charge of +1, with three unpaired electrons and 68% of the atoms' spin on one Ni, it has 4 O at 1.86 to 1.90 Å, where Zn had 4 O at 1.96 Å. At a charge of −2, it has 3 O at 1.86 to 2.17 Å, where Zn had 4 O at 1.96 Å (of which 1 O is now 2.67 Å away), and lies 0.7 Å off the site.", "Formation energy, not settled: 0.77 eV with the Fermi level in mid-gap (−0.04 eV at the valence-band top and −0.60 eV at the conduction-band bottom), under the conditions of growth that favour the defect most, with chemical potentials, counted from the elements at 0 K, of −0.44 eV for Ni and −1.33 eV for Zn, in equilibrium with solid NiAs₂O₄ from the Materials Project. Where the energy is below zero, the defect would form until it had moved the Fermi level.", "At a charge of −1 the defect can capture a hole from the valence-band top, which frees 3.80 eV. Its luminescence isn't settled, since its levels aren't, so these numbers are only for information. The atoms then move, by 6.1 amu^½ Å in mass-weighted distance, and give 1.26 eV to phonons, so the emission peaks at 2.55 eV. Of that relaxation, 0.19 eV is the correction for the cell's size, mostly for the ions' polarisation beyond it. The motion and its forces are only those within the cell. By the forces that set off that motion, the phonons' mean energy is 42 meV, and so the Huang–Rhys factor is 30. That makes the band 0.54 eV wide at half its height in the cold, and 0.66 eV at 300 K. The two states' parabolas cross 1.3 eV up, which is the classical barrier to capture without light. Any error in HSE06's gap passes into these energies.", "At a charge of −2 at least one starting structure didn't settle, or rearranged the whole cell, and is left out. Where Ni has a partly filled d or f shell, its levels are less sure, since r²SCAN misplaces such a shell. At a charge of +2 a state with two unpaired electrons lay lowest in PBEsol, but had some of its charge in a band. So the one that was kept, with no unpaired electrons, may be an excited state, and that charge more stable than it seems.", "The remaining notes are on the crystal's structure and ground state.", "An estimate puts this formula's other structure higher. It rests on a stored DFT result in our DFT code's r²SCAN+D4, shifted by a fit to the scale of our DFT code's r²SCAN+rVV10. Only the shift depends on a structure that a learned potential relaxed."]}, "run_times": {"this_property": ["Our DFT code, r²SCAN single point, 2 runs (28 atoms): 12 s (24 k-points) and 58 s (96 k-points) on 4 vCPUs (Intel Xeon).", "Our DFT code, r²SCAN single point with band energies, 4 runs (28 atoms): from 17 s (50 k-points, bands at 4 k-points) to 98 s (24 k-points, bands at 32 k-points) on 4 vCPUs, summing to 4.3 min.", "Our DFT code, HSE06 single point with band energies (28 atoms, 18 k-points, bands at 2 k-points): 3.2 min on 16 vCPUs (Intel Xeon Platinum 8124M).", "Our DFT code, r²SCAN DFPT Γ-point phonons, permittivity and Born charges with their ground state (28 atoms, 24 k-points, further k-points of its own for the field's response): 3.6 min on 4 vCPUs (AMD EPYC).", "pydefect, finite-size charge corrections, 25 runs: 2 to 4 s each on 4 vCPUs (AMD EPYC), summing to 80 s.", "Its runs, timed or not, include those on the perfect crystal, and any on an element, but not those behind its hull of competing phases."]}}